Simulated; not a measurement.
{"material": "amorphous SiO₂/largely crystalline HfO₂ with an oxide layer of 50% Tb and 50% Tm", "family": "dipole layers between amorphous silica and largely crystalline hafnia", "design": {"dopant": "Tb", "codopant": "Tm", "share": 50}, "added_cations_1e14_per_cm2": {"Tb": 3.63, "Tm": 3.63}, "method": "Learned potentials made this structure. NEP89 quenched the two films, and PET-MAD relaxed them, and then, with every mass set to 25 u, melted the middle of the stack at 5000 K, held it at 3200 K for 4.5 ps, cooled it to 1400 K in 9 ps and then to 100 K, and relaxed it. r²SCAN in our DFT code at 500 eV (PAW, Γ point, dipole correction) then relaxed it for up to 12 steps, towards 0.12 eV/Å. Atoms tagged 0 stayed where the potentials put them, and those tagged 2 moved as one body. The undoped stacks' and crystalline oxides' values were calculated beforehand in our DFT code, with the same PAW files. A threshold shift is the vacuum step of a blank, which is the same stack with a layer of HfO₂, less this stack's. The learned potential is poor for open 4f shells, so it melted Y in place of Tb, and only the DFT relaxation tells the two apart. There Tb is trivalent, with its 4f electrons held in the core, so their levels are left out of the gap. The learned potential is poor for open 4f shells, so it melted Lu in place of Tm, and only the DFT relaxation tells the two apart. There Tm is trivalent, with its 4f electrons held in the core, so their levels are left out of the gap.", "check_against_measurements": "This method missed its check: for six elements, differences between mean shifts were 0.32 V off, where 0.25 was allowed and predicting no change gives 0.44. That supports a large change's direction, and not its size. The other quantities are unchecked. No measured shift was compared for Tb. No measured shift was compared for Tm.", "limits": "There is no silicon channel, gate metal or fixed charge, and the layer was put at the interface by hand. The potentials have no explicit long-range electrostatics. PET-MAD's energies favour large dipoles more than r²SCAN's do, so it probably exaggerates differences between layers. The slab's free faces can set its gap. The melt's height is fixed by an assumed volume for each oxide, which the added thickness mostly repeats.", "note": "This is one small glass. Its step scatters from glass to glass by 0.6 to 1.2 V, depending on the layer, so only the mean of many is a prediction. A state's shares are as our DFT code divides it among the atoms, and another division would give other shares.", "caution": "Some of these results are doubtful; see the notes after them.", "zero_of_the_shifts": "The blank only adds HfO₂ to HfO₂, which should shift nothing, yet its vacuum step lies 0.26 ± 0.05 V from that of the stack with no layer, for an unknown cause. So the zero of these shifts is unsure by about that much, and those from the blank were mostly more negative than the measured ones.", "threshold_shift_of_all_cells_V": {"mean": -0.295, "standard_error": 0.077, "cells": 128, "mean_from_the_stack_with_no_layer": -0.03}, "r2SCAN": {"vacuum_step_hafnia_less_silica_eV": -1.451, "slab_gap_eV": 4.218, "highest_filled_state_shares": {"O": 0.95, "Si": 0.0, "Hf": 0.05, "Tm": 0.0, "Tb": 0.0}, "lowest_empty_state_shares": {"O": 0.44, "Si": 0.01, "Hf": 0.53, "Tm": 0.01, "Tb": 0.01}, "threshold_shift_V": 0.085, "largest_force_left_eV_per_angstrom": 0.106, "dopants": {"Tb": {"effective_coordination_number": 5.03, "oxygen_bond_angstrom": 2.262, "share_of_its_oxygens_on_Si": 0.55, "share_of_its_oxygens_on_Hf": 0.6}, "Tm": {"effective_coordination_number": 4.69, "oxygen_bond_angstrom": 2.178, "share_of_its_oxygens_on_Si": 0.59, "share_of_its_oxygens_on_Hf": 0.41}}, "Si_O_Si_bridges": 37, "oxygens_on_one_Si": 22, "O_O_bonds": 0}, "structure_from_the_learned_potentials": {"cell_angstrom": [10.5, 10.5, 29.0], "elements": "O O O O O Si Si O Si Si Si Si O O O O O O Si O O O Si O Si Si O Si Si O O O O O O Si O O O O Si O O O O Si Si Si O O O Si Si Si O O O O O O O Si O O O Si O O Si Si O O Hf O O O Hf Hf O O O O Hf O O Hf O O Hf O Hf O O O Hf O O O O O Hf Hf O O O O O O O Hf O O O O O O O Hf Hf Hf Hf O O O O O Hf O O Hf Hf O O Hf Hf O O Hf Hf O Hf Hf O O O O Tm O O O O O Tb Tb O Tb Tb Tm O Tm O O O Tm", "tags": "00011101110100101100001110110011101000110001010010101100001001111000111112211211212111211122221112222112222221121112112221112222221211211211122111111111111111111111", "positions_angstrom": [[0.65, 7.372, 8.555], [7.923, 1.244, 8.784], [8.606, 9.774, 5.771], [7.318, 2.544, 16.203], [3.011, 0.587, 10.783], [7.658, 6.987, 9.965], [7.054, 9.508, 6.214], [5.74, 9.31, 12.729], [8.075, 2.834, 9.178], [5.406, 7.954, 11.852], [3.577, 5.791, 7.146], [6.696, 8.397, 18.838], [9.646, 9.429, 8.078], [1.666, 3.479, 5.219], [8.981, 7.969, 10.084], [0.365, 2.667, 7.317], [0.28, 3.859, 12.206], [3.819, 2.912, 9.542], [6.63, 6.561, 6.949], [2.725, 1.775, 6.84], [2.504, 6.864, 6.547], [7.392, 6.573, 8.394], [1.697, 0.012, 16.502], [9.031, 1.397, 14.491], [6.526, 2.459, 11.748], [6.426, 0.661, 8.521], [5.389, 0.622, 9.749], [0.323, 3.035, 10.806], [10.016, 9.482, 6.51], [9.395, 3.806, 5.446], [9.376, 3.086, 10.114], [8.01, 5.715, 10.846], [5.322, 8.316, 15.483], [0.58, 0.2, 6.327], [4.924, 2.064, 11.804], [1.262, 1.297, 7.33], [8.175, 3.65, 7.759], [7.003, 2.709, 5.52], [6.856, 3.134, 10.256], [3.125, 4.875, 11.215], [0.353, 3.848, 6.17], [1.536, 0.612, 8.759], [5.041, 6.431, 7.238], [1.258, 0.869, 15.231], [3.737, 4.37, 6.4], [2.582, 8.182, 12.566], [5.783, 1.675, 5.829], [3.136, 2.977, 5.835], [7.523, 1.227, 11.961], [4.432, 2.27, 5.102], [9.581, 9.398, 13.497], [7.929, 3.869, 6.173], [2.886, 4.282, 9.769], [1.492, 0.302, 10.312], [6.676, 9.743, 7.786], [6.801, 7.912, 6.044], [5.627, 1.62, 7.464], [6.175, 0.134, 5.387], [6.364, 7.821, 10.544], [0.434, 5.36, 6.787], [0.163, 8.031, 6.094], [10.256, 8.524, 9.289], [0.713, 9.373, 10.365], [6.7, 3.491, 13.004], [1.348, 7.125, 12.459], [0.928, 6.899, 7.0], [2.892, 5.455, 8.577], [7.207, 5.324, 6.062], [4.242, 1.585, 10.395], [8.86, 2.562, 15.602], [1.385, 3.591, 9.756], [1.154, 5.596, 14.967], [9.469, 2.421, 18.816], [1.554, 0.046, 21.885], [10.299, 8.151, 23.895], [8.905, 5.683, 17.757], [2.442, 4.958, 16.362], [3.302, 1.462, 22.369], [3.035, 1.505, 20.153], [2.965, 9.09, 19.197], [6.803, 0.092, 23.84], [3.217, 6.28, 20.2], [10.3, 6.711, 22.372], [6.422, 5.341, 15.469], [4.7, 3.914, 19.052], [10.268, 7.714, 17.848], [5.05, 7.825, 22.082], [7.885, 3.438, 19.298], [1.759, 10.423, 19.736], [2.068, 4.035, 18.252], [5.051, 9.298, 23.47], [8.562, 5.297, 21.886], [3.301, 0.093, 23.841], [8.548, 7.823, 22.084], [1.41, 5.37, 19.643], [3.237, 10.024, 16.225], [6.878, 9.19, 20.23], [6.797, 8.151, 23.898], [5.05, 2.577, 22.078], [6.802, 5.342, 23.841], [5.051, 4.048, 23.469], [5.052, 5.613, 19.798], [8.313, 8.222, 18.545], [10.304, 5.342, 23.845], [3.301, 5.343, 23.843], [3.302, 8.153, 23.896], [8.562, 0.045, 21.886], [1.553, 5.295, 21.886], [10.303, 0.091, 23.843], [8.381, 5.73, 15.782], [10.211, 1.105, 20.203], [8.551, 2.574, 22.083], [10.27, 6.555, 20.121], [9.361, 7.509, 16.052], [3.79, 6.329, 16.571], [1.55, 7.824, 22.085], [0.831, 9.127, 16.711], [4.906, 6.554, 14.699], [3.299, 6.713, 22.37], [6.798, 6.712, 22.372], [1.551, 9.298, 23.471], [5.068, 1.468, 17.846], [3.749, 4.807, 14.347], [8.853, 6.356, 13.849], [5.056, 0.05, 21.885], [10.303, 2.901, 23.893], [8.551, 9.297, 23.471], [6.799, 2.902, 23.894], [1.554, 2.574, 22.081], [1.553, 4.047, 23.47], [8.775, 9.907, 19.883], [3.303, 2.902, 23.895], [6.94, 6.18, 20.318], [3.461, 2.498, 18.372], [6.8, 1.464, 22.37], [0.066, 9.177, 19.34], [5.592, 7.212, 18.595], [8.554, 4.047, 23.47], [8.635, 5.232, 19.711], [1.302, 6.418, 17.87], [6.565, 0.75, 17.048], [10.302, 1.461, 22.369], [5.052, 5.298, 21.884], [3.598, 3.204, 16.357], [8.185, 0.697, 18.466], [2.1, 9.689, 12.961], [10.48, 7.607, 14.237], [3.787, 8.086, 11.457], [0.614, 1.409, 11.219], [3.307, 7.733, 13.974], [5.649, 6.702, 12.849], [10.373, 3.984, 19.768], [5.423, 3.325, 15.034], [8.57, 4.683, 12.561], [6.1, 9.419, 17.716], [3.985, 8.342, 17.465], [7.566, 10.342, 13.519], [2.054, 5.135, 12.984], [5.954, 0.622, 15.043], [4.297, 9.772, 14.397], [9.026, 4.027, 14.909], [1.764, 0.93, 17.891], [9.843, 2.492, 16.881], [0.354, 0.522, 13.455]]}, "structure_after_r2SCAN": {"cell_angstrom": [10.5, 10.5, 29.0], "elements": "O O O O O Si Si O Si Si Si Si O O O O O O Si O O O Si O Si Si O Si Si O O O O O O Si O O O O Si O O O O Si Si Si O O O Si Si Si O O O O O O O Si O O O Si O O Si Si O O Hf O O O Hf Hf O O O O Hf O O Hf O O Hf O Hf O O O Hf O O O O O Hf Hf O O O O O O O Hf O O O O O O O Hf Hf Hf Hf O O O O O Hf O O Hf Hf O O Hf Hf O O Hf Hf O Hf Hf O O O O Tm O O O O O Tb Tb O Tb Tb Tm O Tm O O O Tm", "tags": "00011101110100101100001110110011101000110001010010101100001001111000111112211211212111211122221112222112222221121112112221112222221211211211122111111111111111111111", "positions_angstrom": [[0.65, 7.372, 8.555], [7.923, 1.244, 8.784], [8.606, 9.774, 5.771], [7.423, 2.596, 16.126], [3.019, 0.606, 10.776], [7.655, 7.015, 9.942], [7.054, 9.508, 6.214], [5.739, 9.388, 12.586], [8.07, 2.838, 9.167], [5.408, 8.021, 11.739], [3.577, 5.791, 7.146], [6.808, 8.442, 18.703], [9.646, 9.429, 8.078], [1.666, 3.479, 5.219], [8.98, 7.983, 10.081], [0.365, 2.667, 7.317], [0.322, 3.84, 12.175], [3.825, 2.897, 9.493], [6.63, 6.561, 6.949], [2.725, 1.775, 6.84], [2.504, 6.864, 6.547], [7.392, 6.573, 8.394], [1.798, 0.044, 16.373], [9.09, 1.473, 14.38], [6.525, 2.519, 11.695], [6.426, 0.661, 8.521], [5.386, 0.611, 9.741], [0.333, 3.041, 10.761], [10.016, 9.482, 6.51], [9.395, 3.806, 5.446], [9.369, 3.113, 10.109], [7.977, 5.741, 10.821], [5.387, 8.378, 15.321], [0.58, 0.2, 6.327], [4.932, 2.093, 11.77], [1.262, 1.297, 7.33], [8.175, 3.65, 7.759], [7.003, 2.709, 5.52], [6.83, 3.177, 10.197], [3.181, 4.839, 11.189], [0.353, 3.848, 6.17], [1.536, 0.612, 8.759], [5.041, 6.431, 7.238], [1.402, 0.922, 15.097], [3.737, 4.37, 6.4], [2.598, 8.201, 12.464], [5.783, 1.675, 5.829], [3.136, 2.977, 5.835], [7.542, 1.299, 11.883], [4.432, 2.27, 5.102], [9.623, 9.472, 13.436], [7.929, 3.869, 6.173], [2.906, 4.269, 9.744], [1.508, 0.289, 10.302], [6.676, 9.743, 7.786], [6.801, 7.912, 6.044], [5.627, 1.62, 7.464], [6.175, 0.134, 5.387], [6.358, 7.883, 10.436], [0.434, 5.36, 6.787], [0.163, 8.031, 6.094], [10.257, 8.524, 9.285], [0.721, 9.368, 10.35], [6.712, 3.551, 12.941], [1.382, 7.128, 12.354], [0.928, 6.899, 7.0], [2.892, 5.455, 8.577], [7.207, 5.324, 6.062], [4.249, 1.59, 10.369], [8.944, 2.635, 15.495], [1.396, 3.6, 9.72], [1.197, 5.663, 14.9], [9.627, 2.445, 18.655], [1.69, 0.052, 21.734], [10.434, 8.157, 23.744], [9.05, 5.744, 17.623], [2.519, 5.01, 16.258], [3.438, 1.469, 22.218], [3.169, 1.524, 20.006], [3.072, 9.118, 19.108], [6.939, 0.099, 23.689], [3.358, 6.299, 20.054], [10.436, 6.717, 22.221], [6.499, 5.408, 15.366], [4.842, 3.925, 18.92], [10.371, 7.736, 17.726], [5.186, 7.832, 21.93], [8.038, 3.456, 19.115], [1.866, 10.458, 19.598], [2.2, 4.071, 18.15], [5.187, 9.305, 23.319], [8.698, 5.303, 21.735], [3.437, 0.1, 23.69], [8.684, 7.829, 21.933], [1.543, 5.411, 19.508], [3.348, 10.084, 16.14], [6.992, 9.256, 20.081], [6.933, 8.158, 23.747], [5.186, 2.583, 21.927], [6.938, 5.348, 23.69], [5.187, 4.055, 23.318], [5.182, 5.631, 19.652], [8.422, 8.258, 18.42], [10.44, 5.348, 23.694], [3.437, 5.35, 23.692], [3.438, 8.159, 23.745], [8.698, 0.052, 21.735], [1.689, 5.302, 21.735], [10.439, 0.097, 23.692], [8.453, 5.827, 15.667], [10.33, 1.126, 20.065], [8.687, 2.58, 21.932], [10.395, 6.581, 19.978], [9.408, 7.609, 15.952], [3.894, 6.356, 16.471], [1.686, 7.83, 21.934], [0.941, 9.144, 16.532], [4.967, 6.597, 14.588], [3.435, 6.72, 22.219], [6.934, 6.719, 22.221], [1.687, 9.305, 23.32], [5.192, 1.536, 17.662], [3.792, 4.86, 14.272], [8.953, 6.43, 13.756], [5.192, 0.056, 21.734], [10.439, 2.908, 23.742], [8.687, 9.304, 23.32], [6.935, 2.909, 23.743], [1.69, 2.58, 21.93], [1.689, 4.054, 23.319], [8.894, 9.944, 19.724], [3.439, 2.908, 23.744], [7.075, 6.185, 20.167], [3.581, 2.534, 18.242], [6.936, 1.47, 22.219], [0.184, 9.206, 19.18], [5.713, 7.251, 18.473], [8.69, 4.054, 23.319], [8.771, 5.237, 19.57], [1.426, 6.456, 17.74], [6.686, 0.776, 16.91], [10.438, 1.467, 22.218], [5.188, 5.305, 21.733], [3.648, 3.231, 16.241], [8.329, 0.736, 18.298], [2.08, 9.697, 12.857], [10.583, 7.717, 14.171], [3.792, 8.129, 11.346], [0.617, 1.421, 11.159], [3.332, 7.776, 13.875], [5.672, 6.773, 12.734], [10.513, 4.007, 19.617], [5.501, 3.348, 14.983], [8.624, 4.709, 12.512], [6.211, 9.448, 17.567], [4.082, 8.37, 17.357], [7.597, 10.364, 13.408], [2.079, 5.15, 12.933], [6.023, 0.69, 14.919], [4.328, 9.845, 14.267], [9.075, 4.104, 14.816], [1.822, 0.956, 17.763], [9.989, 2.56, 16.722], [0.381, 0.604, 13.371]]}, "notes_on_the_results": {"known_limit": "Where our DFT code holds a lanthanide's 4f shell in the core, it uses pslibrary's PAW files with an added f projector. That projector was set by agreement with VASP, so a repeat in VASP isn't wholly independent. "}, "run_times": ["melt and quench of 2 cells with the learned potential PET-MAD, 64 runs (164 atoms): 1,967 to 5,433 s each on 4 vCPUs (AMD EPYC, Intel Xeon).", "r²SCAN relaxation in our DFT code, 128 runs (164 atoms): 155 to 978 s each on 16 vCPUs (AMD EPYC, Intel Xeon).", "HSE06 single point in our DFT code, 4 runs (164 atoms): 608 to 1,750 s each on 16 vCPUs (AMD EPYC, Intel Xeon)."]}